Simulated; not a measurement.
{"material": "Mo on AlSb(001)", "family": "semiconductors under one contact", "design": {"semiconductor": "AlSb", "face": "(001)", "contact": "Mo"}, "name": "Mo on AlSb(001)", "semiconductor": "AlSb", "semiconductor_face": "(001)", "contact": "Mo", "contact_structure": "bcc", "contact_space_group": "Im-3m", "spin": "none, so any magnetic order is left out", "terminating_element": null, "segregated_element": null, "method": "Periodic cells of alternating semiconductor and contact, each with two interfaces and its own orientation of the contact, which takes the strain. The learned potential PET-MAD chose each cell's endings and arrangement. Our DFT code then relaxed all but the semiconductor's middle in r²SCAN (PAW, 480 eV). A barrier joins r²SCAN's Fermi level to the bulk's HSE06 band edges through the electrostatic potential in that middle, with spin–orbit coupling in the valence edge. It and the interface energy are means of the cell's two interfaces. The interface energy is against the bulk semiconductor and the strained contact, whose strain energy is the learned potential's, at the chemical potentials given, and against the pure element for any added atoms. A relaxation has settled once its forces are under 0.12 eV/Å and the next step promises under 0.03 eV, or once they are under 0.35 eV/Å and two steps have gained under 0.03 eV.", "check_against_measurements": {"summary": "The calculated electron barriers were compared with 84 published values, for cleanly laid metals and a few silicides on 16 semiconductors, and their difference between two semiconductors under one contact was 0.42 eV off (root mean square), or 0.38 eV without two partly finished cases. Diamond, SiC, GaN and ZnO were then set aside, as their barriers had been 0.6 to 1.2 eV off in separate checks of changing the contact, and on the other eleven it was 0.30 eV off, against 0.58 eV for predicting none, with barriers that were 0.16 eV too low on average, and nearly 0.4 eV on ZnS, ZnTe and CdTe. The difference between two contacts on one III–V crystal was worse than predicting none, and so was that between two nitrides or other such compounds on Si or Ge. On Ge, counting a later comparison, six of the seven contacts that were calculated under 0.35 eV measure 0.49 to 0.60. The ordered alloys, InAs, GaSb, AlSb, AlP, BP, BAs, BeTe, CdSe, the polar faces of CdS, compound contacts on any of these but Si and Ge, hole barriers, interface energies and the effect of changing the face are unchecked.", "properties": {"electron barrier": {"bar": "missed, with an error in a change of 0.42 eV, against a bar of 0.40 and 1.50 for predicting no change, once two partly finished cases are counted", "least_change_taken_as_resolved": "0.45 eV"}}, "failed": {"a barrier's change between two contacts on one III–V crystal": "an error in a change of 0.22 eV, against a bar of 0.40 and 0.17 for predicting no change", "a barrier's change between two nitrides or other such compounds on Si or Ge": "an error in a change of 0.36 eV, against a bar of 0.40 and 0.26 for predicting no change"}}, "notes": ["every interface is clean and at 0 K; the search lets the outer 3 to 4 Å of each crystal mix, which for a reactive metal can take up most or all of the contact, as that may be only 11 Å thick", "the search is short and can miss the lowest arrangement, and the barriers have no image lowering or band bending", "the k-mesh is shifted to leave out the zone's centre, so states at a band's very edge aren't sampled; a negative barrier means that the Fermi level lies in the band, and its size is rough", "VASP supplied the band edges' small steps from the k-mesh to the true extrema, and the spin–orbit shift"], "electron_barrier_eV": 1.04, "hole_barrier_eV": 0.53, "hse06_band_gap_eV": 1.57, "interface_energy_J_per_m2": 1.02, "values_are": "means over the cells", "cells_without_a_result": 0, "barrier_standard_error_eV": 0.1, "barrier_standard_error_is": "from the 0.14 eV by which such a contact's cells usually scatter", "chemical_potentials_against_the_elements_eV": {"Al": -0.27, "Sb": -0.27, "Mo": 0.0}, "cells": [{"contact_face": "(100)", "contact_strains_percent": [-1.9, -1.9], "area_angstrom2": 38.2, "formula": "Al18Mo32Sb18", "electron_barrier_eV": 1.07, "hole_barrier_eV": 0.5, "interface_energy_J_per_m2": 0.76, "k_mesh": [4, 4, 1], "largest_force_eV_per_angstrom": 0.026, "relaxation_settled": true, "thickest_mixed_layer_angstrom": 0.0, "contact_atoms": 32, "contact_atoms_over_3.6_angstrom_from_the_semiconductors": 16, "structure_from_the_learned_potential": {"lattice_angstrom": [[4.37, 4.37, 0.0], [-4.37, 4.37, 0.0], [0.006, 2.186, 38.338]], "species": ["Mo", "Mo", "Mo", "Mo", "Mo", "Mo", "Mo", "Mo", "Mo", "Mo", "Mo", "Mo", "Al", "Al", "Sb", "Sb", "Al", "Sb", "Sb", "Al", "Al", "Sb", "Sb", "Al", "Al", "Sb", "Sb", "Al", "Al", "Sb", "Sb", "Al", "Al", "Sb", "Sb", "Al", "Al", "Sb", "Sb", "Al", "Al", "Sb", "Sb", "Al", "Sb", "Sb", "Al", "Al", "Mo", "Mo", "Mo", "Mo", "Mo", "Mo", "Mo", "Mo", "Mo", "Mo", "Mo", "Mo", "Mo", "Mo", "Mo", "Mo", "Mo", "Mo", "Mo", "Mo"], "cartesian_positions_angstrom": [[-2.19, 6.556, -17.572], [-0.005, 4.371, -17.556], [-4.375, 4.37, -17.556], [-2.19, 2.186, -17.536], [-0.002, 6.557, -15.936], [-0.008, 2.187, -15.937], [-2.191, 4.362, -15.908], [2.18, 4.382, -15.908], [-2.188, 6.558, -14.448], [-0.003, 4.371, -14.392], [-0.004, 8.743, -14.392], [2.182, 6.558, -14.278], [-2.188, 4.43, -12.854], [2.183, 4.32, -12.854], [0.092, 2.189, -12.516], [-0.1, 6.561, -12.518], [-2.191, 2.186, -10.995], [2.185, 4.115, -10.03], [-2.186, 4.629, -10.031], [-0.003, 0.003, -8.51], [-0.002, 4.37, -8.511], [-0.016, 2.188, -6.959], [0.019, 6.557, -6.96], [-2.185, 2.185, -5.408], [2.185, 2.185, -5.408], [-2.185, 4.37, -3.863], [2.185, 4.37, -3.863], [0.0, 0.0, -2.318], [0.0, 4.37, -2.318], [0.0, 2.185, -0.772], [0.0, 6.555, -0.772], [2.185, 6.555, 0.772], [2.185, 2.185, 0.772], [-2.185, 4.37, 2.318], [2.185, 4.37, 2.318], [0.0, 0.0, 3.863], [0.0, 4.37, 3.863], [0.0, 2.185, 5.408], [0.0, 6.555, 5.408], [-2.186, 2.186, 6.959], [2.184, 2.186, 6.958], [-2.444, 4.37, 8.483], [2.44, 4.37, 8.482], [-0.002, 4.375, 9.448], [0.002, 2.086, 10.968], [0.004, 6.654, 10.969], [2.245, 4.367, 11.302], [-2.235, 4.369, 11.304], [0.004, 4.367, 12.729], [-2.182, 6.553, 12.848], [-2.183, 2.182, 12.848], [-4.367, 4.368, 12.906], [2.178, 4.369, 14.366], [-2.173, 4.368, 14.367], [0.003, 2.187, 14.394], [0.002, 6.55, 14.394], [0.002, 4.368, 15.987], [-2.183, 2.184, 16.011], [2.186, 2.184, 16.011], [-4.369, 4.368, 16.025], [-2.182, 4.369, 17.57], [0.003, 2.186, 17.572], [0.003, 6.552, 17.572], [2.187, 4.369, 17.565], [-4.366, 4.37, 19.221], [-2.184, 2.186, 19.226], [-2.184, 6.554, 19.226], [-0.001, 4.37, 19.216]]}, "structure_relaxed_in_r2scan": {"lattice_angstrom": [[4.37, 4.37, 0.0], [-4.37, 4.37, 0.0], [0.004, 2.185, 38.254]], "species": ["Mo", "Mo", "Mo", "Mo", "Mo", "Mo", "Mo", "Mo", "Mo", "Mo", "Mo", "Mo", "Al", "Al", "Sb", "Sb", "Al", "Sb", "Sb", "Al", "Al", "Sb", "Sb", "Al", "Al", "Sb", "Sb", "Al", "Al", "Sb", "Sb", "Al", "Al", "Sb", "Sb", "Al", "Al", "Sb", "Sb", "Al", "Al", "Sb", "Sb", "Al", "Sb", "Sb", "Al", "Al", "Mo", "Mo", "Mo", "Mo", "Mo", "Mo", "Mo", "Mo", "Mo", "Mo", "Mo", "Mo", "Mo", "Mo", "Mo", "Mo", "Mo", "Mo", "Mo", "Mo"], "cartesian_positions_angstrom": [[-2.186, 6.556, -17.507], [-0.002, 4.369, -17.486], [-4.372, 4.372, -17.486], [-2.188, 2.185, -17.46], [-0.004, 6.556, -15.878], [0.002, 2.186, -15.882], [-2.186, 4.371, -15.885], [2.184, 4.37, -15.885], [-2.186, 6.556, -14.385], [-0.002, 4.37, -14.337], [-0.002, 8.741, -14.337], [2.183, 6.556, -14.248], [-2.187, 4.416, -12.75], [2.183, 4.325, -12.75], [0.074, 2.185, -12.453], [-0.076, 6.556, -12.453], [-2.186, 2.186, -10.885], [2.184, 4.095, -9.992], [-2.186, 4.647, -9.992], [-0.001, 0.001, -8.488], [-0.001, 4.37, -8.488], [-0.013, 2.186, -6.943], [0.013, 6.556, -6.944], [-2.185, 2.185, -5.408], [2.185, 2.185, -5.408], [-2.185, 4.37, -3.863], [2.185, 4.37, -3.863], [0.0, 0.0, -2.318], [0.0, 4.37, -2.318], [0.0, 2.185, -0.772], [0.0, 6.555, -0.772], [2.185, 6.555, 0.772], [2.185, 2.185, 0.772], [-2.185, 4.37, 2.318], [2.185, 4.37, 2.318], [0.0, 0.0, 3.863], [0.0, 4.37, 3.863], [0.0, 2.185, 5.408], [0.0, 6.555, 5.408], [-2.185, 2.186, 6.954], [2.185, 2.185, 6.954], [-2.467, 4.37, 8.46], [2.468, 4.37, 8.458], [0.001, 4.371, 9.328], [0.002, 2.121, 10.92], [0.002, 6.62, 10.92], [2.228, 4.37, 11.217], [-2.222, 4.37, 11.219], [0.003, 4.37, 12.73], [-2.183, 6.555, 12.8], [-2.183, 2.185, 12.8], [-4.368, 4.37, 12.849], [2.187, 4.37, 14.351], [-2.182, 4.37, 14.351], [0.003, 2.182, 14.348], [0.003, 6.559, 14.348], [0.002, 4.37, 15.931], [-2.182, 2.185, 15.955], [2.188, 2.186, 15.955], [-4.366, 4.37, 15.972], [-2.184, 4.37, 17.565], [0.003, 2.187, 17.553], [0.003, 6.554, 17.553], [2.19, 4.37, 17.55], [-4.366, 4.37, 19.178], [-2.182, 2.184, 19.164], [-2.182, 6.557, 19.164], [0.002, 4.37, 19.163]]}}, {"contact_face": "(110)", "contact_strains_percent": [4.0, -1.9], "area_angstrom2": 57.3, "formula": "Al25Mo44Sb24", "electron_barrier_eV": 1.02, "hole_barrier_eV": 0.55, "interface_energy_J_per_m2": 1.28, "rough_electron_barriers_at_the_semiconductors_upper_and_lower_faces_from_the_field_in_its_middle_eV": [1.15, 0.89], "k_mesh": [4, 4, 1], "largest_force_eV_per_angstrom": 0.106, "relaxation_settled": true, "thickest_mixed_layer_angstrom": 0.2, "contact_atoms": 44, "contact_atoms_over_3.6_angstrom_from_the_semiconductors": 24, "structure_from_the_learned_potential": {"lattice_angstrom": [[4.37, 4.37, 0.0], [-8.74, 4.37, 0.0], [0.9, 1.988, 36.615]], "species": ["Mo", "Mo", "Mo", "Mo", "Mo", "Mo", "Mo", "Mo", "Mo", "Mo", "Al", "Al", "Al", "Al", "Mo", "Mo", "Sb", "Sb", "Sb", "Al", "Al", "Al", "Sb", "Sb", "Sb", "Al", "Al", "Al", "Sb", "Sb", "Sb", "Al", "Al", "Al", "Sb", "Sb", "Sb", "Al", "Al", "Al", "Sb", "Sb", "Sb", "Al", "Al", "Al", "Sb", "Sb", "Sb", "Al", "Al", "Al", "Sb", "Sb", "Sb", "Sb", "Sb", "Al", "Sb", "Al", "Al", "Mo", "Mo", "Mo", "Mo", "Mo", "Mo", "Mo", "Mo", "Mo", "Mo", "Mo", "Mo", "Mo", "Mo", "Mo", "Mo", "Mo", "Mo", "Mo", "Mo", "Mo", "Mo", "Mo", "Mo", "Mo", "Mo", "Mo", "Mo", "Mo", "Mo", "Mo", "Mo"], "cartesian_positions_angstrom": [[-4.24, 6.546, -14.672], [-6.424, 4.359, -14.598], [-3.701, 3.825, -14.558], [-1.534, 6.015, -14.55], [-0.408, 0.522, -14.525], [1.793, 2.7, -14.52], [-0.913, 3.231, -14.499], [1.172, 5.484, -14.484], [-2.572, 4.856, -12.474], [2.817, 3.858, -12.454], [-3.219, 7.528, -12.432], [-5.255, 5.552, -12.439], [-4.741, 2.668, -12.399], [0.63, 1.69, -12.336], [0.119, 4.366, -12.328], [-2.064, 2.191, -12.272], [-6.57, 4.407, -10.161], [2.129, 4.799, -9.995], [-2.12, 3.981, -9.971], [-0.003, 0.033, -8.526], [-4.378, 4.327, -8.534], [0.009, 4.376, -8.464], [-4.37, 6.55, -7.016], [0.03, 2.184, -6.94], [-4.399, 2.189, -6.937], [-2.185, 2.185, -5.408], [-2.185, 6.555, -5.408], [2.185, 2.185, -5.408], [-2.185, 4.37, -3.863], [-6.555, 4.37, -3.863], [2.185, 4.37, -3.863], [-8.74, 4.37, -2.318], [0.0, 4.37, -2.318], [-4.37, 4.37, -2.318], [0.0, 2.185, -0.772], [-4.37, 2.185, -0.772], [-4.37, 6.555, -0.772], [-2.185, 6.555, 0.772], [-6.555, 6.555, 0.772], [-2.185, 2.185, 0.772], [-6.555, 4.37, 2.318], [2.185, 4.37, 2.318], [-2.185, 4.37, 2.318], [0.0, 4.37, 3.863], [-4.37, 4.37, 3.863], [0.0, 0.0, 3.863], [-4.37, 2.185, 5.408], [-4.37, 6.555, 5.408], [0.0, 2.185, 5.408], [-6.589, 6.504, 6.954], [-2.182, 2.15, 6.999], [-2.144, 6.63, 7.01], [-1.458, 4.37, 8.393], [-7.01, 4.415, 8.508], [1.479, 4.289, 8.439], [-3.872, 6.659, 10.914], [-3.977, 2.612, 10.924], [-6.017, 4.704, 10.972], [-0.524, 1.388, 10.968], [-1.676, 4.639, 11.062], [1.468, 3.87, 11.131], [-7.721, 4.138, 13.099], [-0.038, 5.236, 13.128], [-5.573, 6.379, 13.152], [-2.25, 3.042, 13.167], [0.502, 2.548, 13.227], [-5.029, 3.645, 13.259], [-2.759, 5.754, 13.271], [2.694, 4.714, 13.278], [-4.424, 7.435, 15.361], [-1.694, 6.894, 15.37], [-3.883, 4.712, 15.374], [-3.337, 1.983, 15.382], [-6.626, 5.264, 15.382], [-0.59, 1.432, 15.391], [-1.142, 4.152, 15.408], [1.574, 3.627, 15.422], [0.494, 2.526, 17.634], [-5.518, 6.342, 17.584], [2.669, 4.706, 17.63], [-2.24, 3.066, 17.613], [-2.8, 5.8, 17.622], [-7.704, 4.159, 17.61], [-0.072, 5.264, 17.621], [-4.973, 3.615, 17.625], [1.57, 3.623, 19.836], [-4.435, 7.44, 19.843], [-0.632, 1.456, 19.865], [-1.151, 4.158, 19.866], [-1.679, 6.869, 19.854], [-6.617, 5.26, 19.843], [-3.336, 1.973, 19.881], [-3.877, 4.698, 19.829]]}, "structure_relaxed_in_r2scan": {"lattice_angstrom": [[4.37, 4.37, 0.0], [-8.74, 4.37, 0.0], [0.913, 1.981, 36.51]], "species": ["Mo", "Mo", "Mo", "Mo", "Mo", "Mo", "Mo", "Mo", "Mo", "Mo", "Al", "Al", "Al", "Al", "Mo", "Mo", "Sb", "Sb", "Sb", "Al", "Al", "Al", "Sb", "Sb", "Sb", "Al", "Al", "Al", "Sb", "Sb", "Sb", "Al", "Al", "Al", "Sb", "Sb", "Sb", "Al", "Al", "Al", "Sb", "Sb", "Sb", "Al", "Al", "Al", "Sb", "Sb", "Sb", "Al", "Al", "Al", "Sb", "Sb", "Sb", "Sb", "Sb", "Al", "Sb", "Al", "Al", "Mo", "Mo", "Mo", "Mo", "Mo", "Mo", "Mo", "Mo", "Mo", "Mo", "Mo", "Mo", "Mo", "Mo", "Mo", "Mo", "Mo", "Mo", "Mo", "Mo", "Mo", "Mo", "Mo", "Mo", "Mo", "Mo", "Mo", "Mo", "Mo", "Mo", "Mo", "Mo"], "cartesian_positions_angstrom": [[-4.268, 6.556, -14.668], [-6.458, 4.368, -14.622], [-3.734, 3.826, -14.524], [-1.548, 6.038, -14.503], [-0.433, 0.54, -14.509], [1.747, 2.706, -14.48], [-0.942, 3.241, -14.452], [1.137, 5.496, -14.448], [-2.587, 4.878, -12.479], [2.788, 3.861, -12.464], [-3.23, 7.598, -12.462], [-5.304, 5.501, -12.47], [-4.791, 2.71, -12.291], [0.622, 1.665, -12.257], [0.079, 4.369, -12.263], [-2.089, 2.173, -12.264], [-6.544, 4.401, -10.163], [2.123, 4.796, -9.99], [-2.076, 3.948, -9.983], [0.005, -0.009, -8.541], [-4.341, 4.373, -8.553], [0.019, 4.368, -8.423], [-4.367, 6.55, -6.985], [0.033, 2.154, -6.941], [-4.397, 2.215, -6.945], [-2.185, 2.185, -5.408], [-2.185, 6.555, -5.408], [2.185, 2.185, -5.408], [-2.185, 4.37, -3.863], [-6.555, 4.37, -3.863], [2.185, 4.37, -3.863], [-8.74, 4.37, -2.318], [0.0, 4.37, -2.318], [-4.37, 4.37, -2.318], [0.0, 2.185, -0.772], [-4.37, 2.185, -0.772], [-4.37, 6.555, -0.772], [-2.185, 6.555, 0.772], [-6.555, 6.555, 0.772], [-2.185, 2.185, 0.772], [-6.555, 4.37, 2.318], [2.185, 4.37, 2.318], [-2.185, 4.37, 2.318], [0.0, 4.37, 3.863], [-4.37, 4.37, 3.863], [0.0, 0.0, 3.863], [-4.37, 2.185, 5.408], [-4.37, 6.555, 5.408], [0.0, 2.185, 5.408], [-6.582, 6.493, 6.95], [-2.183, 2.148, 6.999], [-2.142, 6.624, 7.005], [-1.46, 4.364, 8.395], [-6.949, 4.408, 8.497], [1.454, 4.286, 8.414], [-3.945, 6.685, 10.927], [-3.996, 2.611, 10.929], [-6.163, 4.739, 11.015], [-0.572, 1.392, 10.946], [-1.623, 4.541, 11.077], [1.42, 3.949, 11.11], [-7.748, 4.118, 13.142], [-0.083, 5.266, 13.175], [-5.582, 6.368, 13.21], [-2.295, 3.042, 13.209], [0.483, 2.558, 13.187], [-5.036, 3.656, 13.261], [-2.772, 5.768, 13.257], [2.684, 4.716, 13.278], [-4.456, 7.434, 15.37], [-1.721, 6.897, 15.376], [-3.907, 4.711, 15.384], [-3.347, 1.982, 15.384], [-6.664, 5.282, 15.386], [-0.619, 1.432, 15.4], [-1.15, 4.143, 15.399], [1.542, 3.634, 15.415], [0.474, 2.532, 17.595], [-5.537, 6.352, 17.569], [2.652, 4.709, 17.585], [-2.26, 3.074, 17.592], [-2.822, 5.798, 17.587], [-7.722, 4.164, 17.592], [-0.094, 5.271, 17.603], [-4.998, 3.618, 17.579], [1.529, 3.632, 19.778], [-4.452, 7.459, 19.779], [-0.666, 1.462, 19.803], [-1.173, 4.166, 19.816], [-1.681, 6.87, 19.805], [-6.632, 5.25, 19.768], [-3.355, 1.978, 19.837], [-3.883, 4.701, 19.778]]}}], "run_times": ["structure search with the learned potential PET-MAD, 2 runs (68 to 93 atoms): 417 to 498 s each on 16 vCPUs (AMD EPYC, Intel Xeon).", "r²SCAN relaxation in our DFT code, 2 runs (68 to 93 atoms): 64 to 159 s each on 16 vCPUs (AMD EPYC).", "r²SCAN single point in our DFT code (68 atoms): 139 s on 16 vCPUs (AMD EPYC).", "r²SCAN single point in our DFT code (93 atoms): 120 s on 16 vCPUs (Intel Xeon)."]}